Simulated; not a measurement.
{"formula": "Sr6Ag5Au", "space_group": "Cmmm", "property": "Mössbauer parameters", "of": {"nucleus": "197Au"}, "method": {"name": "r²SCAN", "program": "dft", "known_error": "In our tests on ten salts, and no alloy, its splittings missed the measured ones by 0.4 mm/s on average, and by as much where they were small."}, "notes": ["The parameters are for atoms at rest. They are calculated with harder PAW data than usual. Velocities are for the γ ray of 77.3 keV.", "Spin–orbit coupling is left out, which can move the gradients at and beside Au. In our tests it moved some heavy elements' by next to nothing, and Bi's in Bi₂Se₃ by over half.", "The line was fitted to shifts from −1.47 to +2.45 mm/s, so one outside that range may be further off."], "caution": "Some of these results are doubtful; see the notes after them.", "values": {"sites": {"Au": {"isomer_shift_mm_per_s": null, "quadrupole_splitting_mm_per_s": null}}}, "structure": {"cell": {"a": 5.497, "b": 16.511, "c": 7.721}, "sites": [["Sr", "4k", 0, 0, 0.2555], ["Sr", "8n", 0, 0.3359, 0.2521], ["Ag", "2b", 0.5, 0, 0], ["Ag", "4i", 0, 0.1668, 0], ["Ag", "4j", 0, 0.1713, 0.5], ["Au", "2c", 0.5, 0, 0.5]], "relaxed_in": "r²SCAN", "starting_structure": "a calculated one from the Alexandria database"}, "ground_state": {"method": "r²SCAN", "program": "dft", "energy_above_hull_meV_per_atom": 60, "magnetic_order": "none"}, "notes_on_the_results": {"notes": ["At Au the isomer shift comes out as +6.64 mm/s.", "At Au the quadrupole splitting comes out as 0.13 mm/s in size. That isn't given as a value, since a coarser mesh of k-points changes it by 0.18 mm/s.", "The isomer shift is against a source in Pt, from the density at the nucleus by a straight line that is fitted to the measured shifts of 12 sites. It misses those by nearly a fifth of their range, so the shift isn't given as a value."]}, "run_times": {"this_property": ["r²SCAN single point with electric field gradients, 2 runs (12 atoms, 800 eV cutoff): 24 s (270 k-points) and 55 s (540 k-points) on 16 vCPUs (AMD EPYC)."]}}